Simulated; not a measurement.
{"formula": "Sr4Bi2O", "space_group": "P2_1/m", "property": "relaxed structure and formation energy", "method": {"name": "r²SCAN+rVV10", "program": "our DFT code", "known_error": "On compounds with a large volume per atom in our tests, it missed measured formation enthalpies by 0.06 eV per atom and volumes by 1.7% on average. Its competing phases and elements may have used one too. Put on one zero, their energies agreed within 0.13 meV per atom in nine of ten, but about one magnetic run in fifty ended in another state."}, "notes": ["A learned potential took the relaxation's first steps, and DFT finished it. No distortion of lower symmetry was looked for, except any that an order of spins or orbitals brings, so the crystal may be unstable against one.", "The values with spin–orbit coupling rest on a further run, with no atom moved. All the others leave it out. In our tests on six compounds, our DFT code and VASP differed by 0.01 eV per atom on average in the coupling's effect on the formation energy.", "The hull is built from a list of measured and predicted phases of these elements, in the same method. Most of those were relaxed by a learned potential and then loosely by DFT, which in a few left the potential's cell as it was.", "Without spin–orbit coupling, which lowers free atoms of Tl, Pb, Bi and Po, the cohesive energy is too high.", "A label such as Sr1 counts that element's sites, in the structure's order.", "The formation energy is relative to fcc Sr (ferromagnetic in r²SCAN+rVV10, unlike the real metal; the moments lower it by about 8 meV per atom), rhombohedral Bi and O₂ molecules.", "Its two gaps alone don't show whether spin–orbit coupling has inverted the bands.", "Without spin–orbit coupling, the gap in r²SCAN+rVV10 of a compound of Pb, Bi or Po can be far wider than the real one, as it is in PbTe and Bi₂Te₃.", "With spin–orbit coupling a gap in r²SCAN+rVV10 is usually too narrow, unless the bands are inverted, so it needn't be nearer the real one than the gap without."], "caution": "Some of these results are doubtful; see the notes after them.", "values": {"formation_energy_eV_per_atom": -1.654, "energy_above_hull_meV_per_atom": 85, "cohesive_energy_eV_per_atom": 3.9, "band_gap_eV": 0.5, "gap_is_direct": true, "least_direct_gap_eV": 0.5, "density_g_per_cm3": 5.49, "volume_Å3_per_atom": 33.87, "magnetic_order": "none", "formation_energy_with_spin_orbit_eV_per_atom": -1.639, "band_gap_with_spin_orbit_eV": 0.14, "least_direct_gap_with_spin_orbit_eV": 0.14, "dimensions_of_bonding": 3, "is_polar": false, "nearest_neighbours_Å": {"Sr–O": 2.29, "Sr–Bi": 3.28}, "neighbours": {"Sr1": "1 O at 2.32 Å and 4 Bi (1 at 3.28, 1 at 3.49 and 2 at 3.78 Å)", "Sr2": "1 O at 2.38 Å, 5 Bi at 3.42 to 3.86 Å and 2 Sr at 3.74 Å", "Sr3": "1 O at 2.29 Å, 4 Bi at 3.39 to 3.59 Å and 1 Sr at 3.54 Å", "Bi1": "9 Sr at 3.28 to 3.86 Å", "Bi2": "8 Sr at 3.49 to 3.78 Å", "O": "4 Sr (2 at 2.29, 1 at 2.32 and 1 at 2.38 Å) [OSr₄ tetrahedron, angles 101 to 118°]"}, "lowest_mixture_of_other_formulas": [{"formula": "Sr5Bi3O", "space_group": "I4/mcm", "share_of_atoms": 0.429, "formation_energy_eV_per_atom": -1.564, "structure_is_from": "Alexandria"}, {"formula": "Sr5Bi3", "space_group": "P6_3/mcm", "share_of_atoms": 0.381, "formation_energy_eV_per_atom": -1.096, "structure_is_from": "the Materials Project"}, {"formula": "SrO", "space_group": "Fm-3m", "share_of_atoms": 0.191, "formation_energy_eV_per_atom": -3.043, "structure_is_from": "the Materials Project"}], "energy_above_that_mixture_meV_per_atom": 13}, "structure": {"cell": {"a": 7, "b": 7.338, "c": 9.875, "beta": 110.8}, "sites": [["Sr", "2e", 0.0744, 0.25, 0.3461], ["Sr", "2e", 0.1292, 0.25, 0.953], ["Sr", "4f", 0.4925, 0.5085, 0.7327], ["Bi", "2e", 0.6936, 0.25, 0.0342], ["Bi", "2e", 0.8046, 0.25, 0.5829], ["O", "2e", 0.2852, 0.25, 0.2097]], "relaxed_in": "r²SCAN+rVV10", "before_relaxation": {"source": "a calculated one from the Alexandria database", "space_group": "P2_1/m", "cell": {"a": 7.117, "b": 7.462, "c": 9.941, "beta": 110.52}, "sites": [["Sr", "2e", 0.071, 0.25, 0.3442], ["Sr", "2e", 0.1283, 0.25, 0.9531], ["Sr", "4f", 0.4952, 0.5099, 0.7323], ["Bi", "2e", 0.692, 0.25, 0.033], ["Bi", "2e", 0.8038, 0.25, 0.5824], ["O", "2e", 0.2836, 0.25, 0.2092]]}}, "notes_on_the_results": {"notes": ["With a gap as narrow as this crystal's, r²SCAN+rVV10 can put the wrong valley lowest, as it does in Ge.", "The crystal lies 85 meV per atom above another structure of this formula, one from the Materials Project in space group I4mm. That structure has a formation energy of −1.739 eV per atom and 31.2 Å³ per atom, and is listed with 7 atoms in its primitive cell. On its own mesh of k-points, that structure's gap is 1.3 eV in r²SCAN+rVV10.", "No moments survive from a start with parallel spins.", "The band gap is direct, at Γ."]}, "run_times": {"relaxation_and_ground_state": ["The learned potential PET-MAD, first guess at the structure, which DFT may not use (14 atoms): 12 s on 4 vCPUs (AMD EPYC).", "Our DFT code, r²SCAN+rVV10 single point, 2 runs (14 atoms, 24 k-points): 20 s and 44 s (spin-polarised) on 4 vCPUs (AMD EPYC).", "Our DFT code, r²SCAN+rVV10 single point (14 atoms, 90 k-points): 11 s on 16 vCPUs (AMD EPYC).", "Our DFT code, r²SCAN+rVV10 relaxation (14 atoms, 36 k-points, 6 steps): 16 s on 16 vCPUs (AMD EPYC).", "Our DFT code, r²SCAN+rVV10 single point with band energies, 2 runs (14 atoms, 60 k-points): 8 s (bands at 5 k-points) and 20 s (bands at 101 k-points) on 16 vCPUs (AMD EPYC).", "Our DFT code, r²SCAN+rVV10+SOC single point with band energies, 2 runs (14 atoms, 24 k-points): 17 s (with a search for the band edges over many further k-points) and 22 s (bands at 12 k-points) on 16 vCPUs (AMD EPYC).", "Together these used 30 vCPU-minutes."]}}